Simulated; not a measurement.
{"formula": "BaRuAgP", "space_group": "P4/nmm", "property": "optical response and colour of a metal", "method": {"name": "r²SCAN", "program": "dft", "known_error": "In our tests on 21 metals, its reflectance near 633 nm missed the measured one by 4 percentage points in the median, but by 19 to 28 in copper, TiN and AuAl₂, and in an earlier test by 38 in VN."}, "notes": ["The spectrum is that of independent particles, without local fields or spin–orbit coupling. The free electrons' damping isn't calculated, but taken as 0.1 eV. The transitions between bands are smeared by 0.1 eV, and their lifetimes, which would smooth peaks and dips, are left out.", "A reflectance is a flat surface's at normal incidence, and the colour is that of its mirror reflection in daylight. They and ε are means over polarisations. The film is free-standing and has that mean ε, and the sunlight is AM1.5G. The sphere is far smaller than the wavelength, and a value for a range is a mean over photon energy. The dip is the lowest clear local minimum from 390 to 750 nm, and its place is only rough.", "r²SCAN puts the filled d bands of Ag too high, so any transitions from them begin too low, in a true metal by some tenths of an eV.", "The lowest plasmon is taken as the first energy at which ε₁ rises through zero with an ε₂ under 2, or under 5 if that zero is sharp. The strongest peak of energy loss can lie far higher. Over 8 eV ε₁ often grazes zero, so the plasmon can be many eV wide, and another zero could have counted. Its energy hasn't been tested against measurement."], "values": {"unscreened_plasma_energy_of_free_electrons_eV": 3.13, "least_unscreened_plasma_energy_over_polarisations_eV": 1.85, "polarisation_of_plasmon_and_onset": "across c", "lowest_plasmon_eV": 10.21, "interband_onset_eV": null, "reflectance_percent": {"450 nm": 34, "550 nm": 40, "633 nm": 49, "650 nm": 48}, "permittivity_at_633_nm": {"ε1": -0.3, "ε2": 14}, "dip_in_reflectance": {"wavelength_nm": 460, "reflectance_percent": 33}, "interband_ε2": {"0.5 eV": 31, "0.75 eV": 29, "1 eV": 28, "1.25 eV": 16, "1.5 eV": 13, "2 eV": 13, "3 eV": 9.4, "5 eV": 6.4}, "plasmonic_quality_−ε1/ε2_at_633_nm": 0.02, "colour_CIELAB": {"L*": 71, "a*": 2, "b*": 9, "C*": 9}, "sunlight_absorbed_by_an_opaque_piece_percent": 52, "daylight_through_a_10_nm_film_percent": 40, "width_of_hyperbolic_range_eV": 0.0, "absorption_of_a_small_sphere_in_water_um2_per_um3": {"400 to 700 nm": 21, "700 to 1350 nm": 7.6}, "mean_interband_ε2_from_800_to_2500_nm": 23}, "structure": {"origin_choice": 2, "cell": {"a": 4.024, "c": 11.592}, "sites": [["Ba", "2c", 0.25, 0.25, 0.251], ["Ru", "2a", 0.75, 0.25, 0], ["Ag", "2b", 0.75, 0.25, 0.5], ["P", "2c", 0.25, 0.25, 0.9005]], "relaxed_in": "r²SCAN", "starting_structure": "a calculated one from the Alexandria database"}, "ground_state": {"method": "r²SCAN", "program": "dft", "energy_above_hull_meV_per_atom": 51, "magnetic_order": "none"}, "notes_on_the_results": {"notes": ["The free electrons' plasma energy is 3.13 eV (3.6 across c and 1.9 along c). The plasmon is given for light polarised across c, where the crystal conducts best. That polarisation's ε₁ first rises through zero at 0.77 eV, but with an ε₂ of 35 that is too damped to count as a plasmon. The lowest zero that is sharp, or has little loss, is the plasmon at 10.21 eV.", "Up to 8 eV, the mean ε₂ of the transitions between bands has local peaks of 32 at 0.6 eV and 6.5 at 5.1 eV. For light polarised across c, the ε₂ of the transitions between bands is already over 1 at 0.3 eV, the lowest energy that is looked at, so no onset is given. A clear window, in which it stays under 1 just above the plasmon, is looked for only where the plasmon lies under 5 eV.", "At 633 nm, by axis, ε is −1.9 + 14i across c and 3.0 + 14i along c. Depending on the polarisation, it reflects 51% across c and 45% along c, a contrast of 6 points.", "Between 0.5 and 5 eV, a small sphere of it in water absorbs with its most prominent peak at 4.04 eV, where its cross-section for each volume is 55 μm² per μm³ and ε is −0.76 + 5.1i for the polarisation that absorbs most. The sphere's plasmon needs ε₁ near −3.5 and a small ε₂.", "From 0.90 eV to 2.58 eV, ε₁ is negative for one polarisation and positive for another, and that is the widest of several such stretches. But to count as hyperbolic it has to be larger in size than ε₂ in both, and no such range is 0.05 eV wide. Within that stretch it comes nearest at 1.16 eV, where ε is −10 + 24i across c and 4.4 + 9.7i along c."]}, "run_times": {"this_property": ["r²SCAN single point with independent-particle optics (8 atoms, 324 k-points, 162-point k-mesh for the optics, 125 bands, k·p interpolation between the k-points): 64 s on 4 vCPUs (AMD EPYC)."]}}